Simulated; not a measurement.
{"formula": "Y2ScAu6", "space_group": "C2/m", "property": "orbital make-up of the electronic states", "method": {"name": "r²SCAN, with Löwdin's projections of the states", "program": "our DFT code", "known_error": "In our tests on 61 crystals, our DFT code and VASP agreed within 0.05 eV on a centre and 1 point on a share nine times in ten, but another choice of orbitals often changes a share by 10 to 60% of itself, and typically moves a centre by 0.1 eV, or by 0.3 for an early metal's d and 0.7 for a metal's p."}, "notes": ["Our DFT code projects the states on free atoms' orbitals, made orthogonal by Löwdin's method, and our own script averages over energy, so counts and shares are approximate.", "A shell's centre is the mean energy of the middle 80% of its filled states, over all its element's atoms, and its marks are the means around their 10% and 90% points. Its count includes its share of the bonds, so a formally empty shell has one too.", "Energies are from the Fermi level, and states are counted down to −12 eV, or −17 for Y 4d and Sc 3d. A shell may have gaps between its marks, so its centre is a mean and needn't be a level. Weight in a distant band can pull a mark far out, and the centre too.", "Densities of states are of both spins, and are converged to about 5%, except beside narrow peaks and in dips. Those at the Fermi level are averaged over about 0.1 eV, so beside a steep edge they take in its tail.", "The rest of the states lies in shells that aren't named, such as most elements' outer s, or in no orbital, as between the atoms. Most metals' empty p shells aren't projected on, so their neighbours' counts and shares take in part of that weight.", "The d shells of Y and Sc are wide enough to take in part of the neighbours' states, so their weight in the filled states and at the Fermi level can be too high.", "These states are calculated without spin–orbit coupling, which would split Au 5d."], "structure": {"cell": {"a": 5.162, "b": 15.876, "c": 5.146, "beta": 119.82}, "sites": [["Y", "4g", 0, 0.3351, 0], ["Sc", "2c", 0, 0, 0.5], ["Au", "4i", 0.3435, 0, 0.1735], ["Au", "8j", 0.1624, 0.1611, 0.3347]], "relaxed_in": "r²SCAN", "starting_structure": "a calculated one from the Alexandria database"}, "values": {"filled_shells": {"Y 4d": {"electrons_per_atom": 2.3, "centre_eV": -2.93, "lower_mark_eV": -6.1, "upper_mark_eV": -0.3}, "Sc 3d": {"electrons_per_atom": 1.8, "centre_eV": -2.58, "lower_mark_eV": -5.9, "upper_mark_eV": -0.2}, "Au 5d": {"electrons_per_atom": 9.6, "centre_eV": -4.78, "lower_mark_eV": -6.0, "upper_mark_eV": -3.5}}, "states_at_the_fermi_level_per_eV_per_atom": 0.5, "mean_states_per_eV_per_atom_in_ranges_from_the_fermi_level": {"−1.5 to 0 eV": 0.37, "−0.3 to 0 eV": 0.53, "0 to 0.3 eV": 0.41, "0 to 1.5 eV": 0.5}, "shares_at_the_fermi_level_percent": {"Y 4d": 38, "Sc 3d": 17, "Au 5d": 8, "the rest": 37}, "states_at_the_fermi_level_per_eV_per_atom_of_its_element": {"Y 4d": 0.87, "Sc 3d": 0.75, "Au 5d": 0.059}}, "ground_state": {"method": "r²SCAN", "program": "our DFT code", "energy_above_hull_meV_per_atom": 94, "magnetic_order": "none"}, "notes_on_the_results": {"notes": ["Within 1.5 eV of the Fermi level the density of states, per eV and atom and averaged over about 0.1 eV, is highest (0.84) at +1.35 eV. Within 1.5 eV of the Fermi level it is lowest (0.26) at −0.70 eV."]}, "run_times": {"this_property": ["Our DFT code, r²SCAN single point with density of states (9 atoms, 8×8×8 k-mesh, 15×15×15 k-mesh for the density of states): 63 s on 16 vCPUs (Intel Xeon)."]}}